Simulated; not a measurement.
{"formula": "Ca(NH2SO3)2·4H2O", "space_group": "C2/c", "property": "band gap under pressure", "method": {"name": "r²SCAN+rVV10, from cells of slightly less and more volume with the shape and atoms relaxed, at 0 K", "program": "dft", "known_error": "In our tests of r²SCAN on nine mostly stiff crystals without moments, the gap's dE/d ln V was on average 1.0 eV from the measured one and its dE/dP 7 meV per GPa, though a soft crystal's error per GPa can be many times that."}, "notes": ["Its molecules, chains or layers are only weakly bound to one another, so the modulus, and any slope per GPa, is rough.", "The remaining notes are on the crystal's structure and ground state.", "The gap in r²SCAN+rVV10 is typically 20 to 30% too narrow, by our tests."], "structure": {"cell": {"a": 11.687, "b": 7.492, "c": 11.261, "beta": 99.22}, "sites": [["Ca", "4e", 0, 0.0654, 0.25], ["N", "8f", 0.138, 0.3963, 0.7908], ["H", "8f", 0.0491, 0.3136, 0.4635], ["H", "8f", 0.0718, 0.3733, 0.101], ["H", "8f", 0.0853, 0.1214, 0.9932], ["H", "8f", 0.1408, 0.3094, 0.861], ["H", "8f", 0.1691, 0.4783, 0.3106], ["H", "8f", 0.1909, 0.0169, 0.9542], ["S", "8f", 0.1866, 0.3033, 0.6798], ["O", "8f", 0.02, 0.2702, 0.0889], ["O", "8f", 0.1179, 0.0754, 0.9245], ["O", "8f", 0.1252, 0.1334, 0.6602], ["O", "8f", 0.1582, 0.4275, 0.5773], ["O", "8f", 0.1874, 0.226, 0.2945]], "relaxed_in": "r²SCAN+rVV10", "starting_structure": "a calculated one from the Materials Project"}, "values": {"gap_slope_with_pressure_meV_per_GPa": 136, "gap_slope_with_log_volume_eV": -4.11, "least_direct_gap_slope_with_log_volume_eV": -4.02, "hydrostatic_bulk_modulus_GPa": 30.3}, "ground_state": {"method": "r²SCAN+rVV10", "program": "dft", "energy_above_hull_meV_per_atom": 65, "band_gap_eV": 5.5, "magnetic_order": "none"}, "notes_on_the_results": {"notes": ["With 2% less and more volume (steps of 0.02 in ln V), and the shape and atoms relaxed, the pressure changes by +0.63 and −0.58 GPa, which is a bulk modulus of 30.3 GPa. Each 1% of volume changes a by 0.12%, b by 0.22% and c by 0.68%, and the angles too.", "The r²SCAN+rVV10 gap changes by +83 meV when squeezed and by −82 meV when stretched, so dE/d ln V is −4.11 eV and dE/dP is 135.5 meV per GPa.", "The least direct gap changes by +81 meV when squeezed and by −80 meV when stretched, so its dE/d ln V is −4.02 eV and its dE/dP is 132.5 meV per GPa."]}, "run_times": {"this_property": ["r²SCAN+rVV10 relaxation in a fixed cell, 9 runs (54 atoms, 96 k-points): from 21 s (2 steps) to 49 s (7 steps) on 16 vCPUs (AMD EPYC), summing to 5.9 min.", "r²SCAN+rVV10 single point with band energies, 3 runs (54 atoms, 18 k-points, bands at 46 k-points): 16 to 35 s each on 16 vCPUs (AMD EPYC), summing to 68 s.", "Together these used 1.9 vCPU-hours."]}}